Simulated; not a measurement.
{"formula": "BiB3O6", "space_group": "C2", "property": "refractive index and optical absorption", "method": {"name": "r²SCAN by independent particles, moved to HSE06's gap, without excitons, local fields, phonons or spin–orbit coupling", "program": "dft", "known_error": "In our tests on 54 crystals with direct gaps over 1.2 eV, it missed the refractive index measured below the gap by 3% on average, while Abbe numbers were about a quarter too high, and absorption near the edge was often only half the measured."}, "notes": ["If p, d or f levels of Bi form a band edge, spin–orbit coupling mixes them, which can brighten a weak or forbidden transition, though not one that parity forbids, and can shrink the spread between polarisations.", "The onsets share the error of HSE06's gap. In our tests on 56 compounds of Tl, Pb or Bi, HSE06 without spin–orbit coupling missed the measured gap by 0.5 eV on average, and was usually too wide.", "Coordinates of k are in the reciprocal axes of the conventional cell.", "The remaining notes are on the crystal's structure and ground state.", "A real form can lie above another if it is made at high pressure or temperature. DFT can also misrank two forms, as r²SCAN puts rutile above anatase, and hcp Co above bcc.", "With spin–orbit coupling a gap in r²SCAN is usually too narrow, so it needn't be nearer the real one than the gap without."], "caution": "Some of these results are doubtful; see the notes after them.", "structure": {"cell": {"a": 7.09, "b": 5.079, "c": 6.546, "beta": 105.24}, "sites": [["Bi", "2a", 0, 0, 0], ["B", "2b", 0, 0.7148, 0.5], ["B", "4c", 0.2485, 0.5587, 0.3051], ["O", "4c", 0.0928, 0.8897, 0.6829], ["O", "4c", 0.1478, 0.5491, 0.4519], ["O", "4c", 0.2084, 0.7034, 0.1227]], "relaxed_in": "r²SCAN", "starting_structure": "a measured one from the Crystallography Open Database"}, "values": {"refractive_index_at_long_wavelengths": 1.8, "electronic_permittivity": 3.25, "refractive_index_at_589_nm": 1.83, "refractive_index_at_589_nm_by_polarisation": {"along b": 1.79, "at 51° from a": 1.8, "at 36° from c": 1.91}, "birefringence_at_long_wavelengths": 0.116, "birefringence_at_589_nm": 0.123, "abbe_number": 42, "onset_of_direct_absorption_at_1_per_μm_eV": 5.85, "onset_above_band_gap_eV": 0.56, "onset_of_direct_absorption_at_10_per_μm_eV": 6.0, "direct_absorption_at_589_nm_per_μm": 0, "efficiency_of_an_ideal_solar_cell_0.5_μm_thick_by_direct_absorption_percent": 0.0}, "measured": ["The measured electronic permittivity is 2.9, along b, at 300 K, by infrared reflectivity, on a single crystal (Gössling et al., arXiv:cond-mat/0505556, 2005). In this crystal's measurements, a, b and c should be those of about 7.12, 4.99 and 6.51 Å. They haven't been renamed to suit the calculated cell, which may name its axes otherwise, as may the papers.", "Measured: electronic permittivity 2.9 (monoclinic, single crystal, along b, 300 K, polarized IR reflectivity).", "Measured: refractive index 1.917 (single crystal, at 1064 nm, greatest principal value, 298 K).", "Measured: refractive index 1.7854 (single crystal, middle principal value).", "Measured: refractive index 1.9518 (at 589 nm, greatest principal value)."], "ground_state": {"method": "r²SCAN", "program": "dft", "energy_above_hull_meV_per_atom": 12, "magnetic_order": "none"}, "notes_on_the_results": {"notes": ["Every transition is moved up by 0.89 eV, which makes the least direct gap 5.85 eV, as in HSE06. The band gap in HSE06 is 5.29 eV, and without phonons nothing is absorbed between the two.", "The transition across r²SCAN's least direct gap, at the zone-boundary point k = (0, 0, 0.5), is weak: its Kane energy 2|p|²/m is 0.68 eV, as a mean over polarisations. The first transition at that point whose mean Kane energy is 1 eV or more lies 0.16 eV higher.", "Some polarisation reaches 1 per μm at 5.85 eV, and at 6.15 eV all of them do, a spread of 0.30 eV. The first polarisation lies perpendicular to the bc plane and the last along b, 90° apart.", "Up to 13 eV, the mean ε₂, smoothed, has 5 peaks, of which the lowest in energy and the most prominent are 4.3 at 7.1 eV, 3.7 at 8.0 eV, 3.5 at 8.5 eV and 3.4 at 10.4 eV.", "Spin–orbit coupling, which is left out, narrows the least direct gap by 0.71 eV, and may move the onsets by as much.", "The remaining notes are on the crystal's structure and ground state.", "The crystal lies 12 meV per atom above another structure of this formula, one from the Materials Project in space group Pca2_1.", "Without spin–orbit coupling, a wide gap in r²SCAN of an oxide of Bi is typically within about 10% of the measured edge of absorption."]}, "run_times": {"this_property": ["HSE06 single point with band energies (10 atoms, 48 k-points, bands at 3 k-points): 7 s on 16 vCPUs (AMD EPYC).", "r²SCAN single point with independent-particle optics, 2 runs (10 atoms, 144 k-points): 12 s (1 k-point for the optics, 18 empty bands) and 3.0 min (27 empty bands) on 4 vCPUs (AMD EPYC).", "Together these used 15 vCPU-minutes."]}}